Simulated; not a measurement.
{"formula": "SrZrRuO6", "space_group": "P-31c", "property": "orbital make-up of the electronic states", "method": {"name": "r²SCAN, with Löwdin's projections of the states", "program": "our DFT code", "known_error": "In our tests on 61 crystals, our DFT code and VASP agreed within 0.05 eV on a centre and 1 point on a share nine times in ten, but another choice of orbitals often changes a share by 10 to 60% of itself, and typically moves a centre by 0.1 eV, or by 0.3 for an early metal's d and 0.7 for a metal's p."}, "notes": ["Our DFT code projects the states on free atoms' orbitals, made orthogonal by Löwdin's method, and our own script averages over energy, so counts and shares are approximate.", "A shell's centre is the mean energy of the middle 80% of its filled states, over all its element's atoms, and its marks are the means around their 10% and 90% points. Its count includes its share of the bonds, so a formally empty shell has one too.", "What a shell has below the lowest energy that is counted, as in the 2s bands of N, O and F, is left out, so its count can be short.", "Energies are from the Fermi level, and states are counted down to −12 eV. A shell may have gaps between its marks, so its centre is a mean and needn't be a level. Weight in a distant band can pull a mark far out, and the centre too.", "Densities of states are of both spins, and are converged to about 5%, except beside narrow peaks and in dips. Those at the Fermi level are averaged over about 0.1 eV, so beside a steep edge they take in its tail.", "The rest of the states lies in shells that aren't named, such as most elements' outer s, or in no orbital, as between the atoms. Most metals' empty p shells aren't projected on, so their neighbours' counts and shares take in part of that weight.", "The empty d shell of Sr is projected on for the shares, and not for the counts.", "The d shell of Sr is wide enough to take in part of the neighbours' states, so its weight at the Fermi level can be too high.", "The remaining notes are on the crystal's structure and ground state.", "Without a U, r²SCAN can turn an insulating oxide or halide with moments into a metal.", "r²SCAN can give a metal moments that are too large, or that the real one lacks, and can choose the wrong order."], "caution": "The crystal's structure or ground state is in some doubt; see the notes after the results.", "values": {"filled_shells": {"Zr 4d": {"electrons_per_atom": 1.7, "centre_eV": -3.64, "lower_mark_eV": -5.7, "upper_mark_eV": -1.6}, "Ru 4d": {"electrons_per_atom": 5.4, "centre_eV": -4.9, "lower_mark_eV": -6.0, "upper_mark_eV": -0.6}, "O 2p": {"electrons_per_atom": 4.9, "centre_eV": -2.73, "lower_mark_eV": -5.4, "upper_mark_eV": -1.2}}, "states_at_the_fermi_level_per_eV_per_atom": 0.58, "mean_states_per_eV_per_atom_in_ranges_from_the_fermi_level": {"−1.5 to 0 eV": 0.53, "−0.3 to 0 eV": 0.44, "0 to 0.3 eV": 0.37, "0 to 1.5 eV": 0.3}, "shares_at_the_fermi_level_percent": {"O 2p": 57, "Ru 4d": 37, "Sr 4d": 2, "Zr 4d": 1, "the rest": 3}, "states_at_the_fermi_level_per_eV_per_atom_of_its_element": {"Sr 4d": 0.081, "Zr 4d": 0.076, "Ru 4d": 1.92, "O 2p": 0.5}}, "structure": {"cell": {"a": 5.341, "c": 10.542}, "sites": [["Sr", "2b", 0, 0, 0], ["Zr", "2c", "1/3", "2/3", 0.25], ["Ru", "2d", "2/3", "1/3", 0.25], ["O", "12i", 0.024, 0.386, 0.6471]], "relaxed_in": "r²SCAN", "starting_structure": "a calculated one from the Alexandria database"}, "ground_state": {"method": "r²SCAN", "program": "our DFT code", "energy_above_hull_meV_per_atom": 115, "magnetic_order": "ferromagnetic"}, "notes_on_the_results": {"notes": ["Within 1.5 eV of the Fermi level the density of states, per eV and atom and averaged over about 0.1 eV, is highest (1.55) at the lower end of that range. Unaveraged, it is under 0.002, as in a gap or a very light band, from about +0.23 to +0.88 eV.", "The remaining notes are on the crystal's structure and ground state.", "The Ru ions lie on a symmetry axis and, by a rough count from the net moment, may have their d level partly filled. Uniform strains that split it led to no clearly lower state, but no run started from a Jahn–Teller distortion that alternates from ion to ion. So r²SCAN could have missed a gap that needs such a distortion, or an order of the orbitals or charges.", "The ground state leaves out spin–orbit coupling, which is strong on Ru, and can change or remove the moments, and with them the order and any gap."]}, "run_times": {"this_property": ["Our DFT code, r²SCAN single point with density of states, 2 runs (18 atoms, 256 k-points, 1,372-point k-mesh for the density of states, spin-polarised): 55 to 65 s each on 16 vCPUs (AMD EPYC).", "Of these, the runs added for the analysis of the shells (methods run: r²SCAN) used 17 vCPU-minutes.", "Of these, the runs added for the analysis of the Fermi level (methods run: r²SCAN) used 15 vCPU-minutes.", "A calculation may also rest on runs that weren't added for it."]}}